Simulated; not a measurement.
{"formula": "NbSe2Br2", "space_group": "C2/m", "property": "Seebeck coefficient against doping and temperature", "of": {"carriers": "holes"}, "method": {"name": "Boltzmann equation at a constant relaxation time, on HSE06's bands with spin–orbit coupling, as our own script fitted them to its levels and r²SCAN's", "program": "The DFT code and BoltzTraP2 26.3.1", "known_error": "In our only tests with gaps over 1 eV in r²SCAN, on three oxides and TiCoSb, whose gaps reach 2.2 eV, it fell short of all 14 measured coefficients, typically by a third."}, "notes": ["BoltzTraP2 interpolated the bands from 579 k-points that symmetry leaves distinct, and misses further points near the edges by about 1 meV.", "Each mass is that of one parabolic band with as many holes and the same conductivity or Seebeck coefficient.", "The values without an axis are for grains of all orientations side by side. In so low a symmetry the axes are the conductivity's principal ones, which are found anew at each doping and temperature.", "While one sign of carrier conducts, the coefficient depends on how the relaxation time changes with energy, and not on its length. The second set of values has scattering in proportion to the density of states, which in doped crystals missed measurements by more, nearly always falling short, and sometimes had the wrong sign.", "The highest power factor is sought among the dopings of 10¹⁷ to 10²¹ per cm³ that give the coefficient the carriers' own sign, and leave the Fermi level within 0.5 eV of the gap.", "Doping only moves the Fermi level in the static crystal's bands, which is crude at 10²¹ per cm³. Phonon drag and polarons are left out, and whether the crystal can be so doped or so heated isn't calculated."], "caution": "Some of these results are doubtful; see the notes after them.", "values": {"net_doping_per_cm3": [1e+18, 1e+19, 1e+20, 1e+21], "seebeck_coefficient_microvolt_per_K": {"300 K": [629, 432, 238, 86], "600 K": [711, 513, 316, 127], "900 K": [741, 543, 345, 146]}, "seebeck_coefficient_with_scattering_by_density_of_states_microvolt_per_K": {"300 K": [580, 382, 189, 48], "600 K": [662, 464, 268, 92], "900 K": [706, 509, 311, 121]}, "seebeck_coefficient_by_axis_microvolt_per_K": {"best conducting": {"300 K": [626, 428, 235, 80], "600 K": [705, 507, 310, 120], "900 K": [735, 537, 338, 138]}, "second": {"300 K": [666, 468, 275, 113], "600 K": [747, 548, 350, 153], "900 K": [768, 570, 371, 167]}, "third": {"300 K": [599, 401, 205, 39], "600 K": [668, 470, 273, 88], "900 K": [696, 510, 312, 118]}}, "conductivity_over_relaxation_time_1e18_per_ohm_m_s": {"300 K": [0.015, 0.15, 1.5, 12], "600 K": [0.012, 0.12, 1.2, 11], "900 K": [0.01, 0.1, 1.0, 8.8]}, "conductivity_over_relaxation_time_by_axis_1e18_per_ohm_m_s": {"best conducting": {"300 K": [0.032, 0.32, 3.1, 25], "600 K": [0.025, 0.25, 2.5, 21], "900 K": [0.02, 0.2, 2.0, 17]}, "second": {"300 K": [0.0075, 0.075, 0.77, 9.3], "600 K": [0.0084, 0.085, 0.85, 8.8], "900 K": [0.008, 0.08, 0.8, 7.7]}, "third": {"300 K": [0.0057, 0.056, 0.53, 2.7], "600 K": [0.0034, 0.034, 0.33, 2.1], "900 K": [0.0023, 0.023, 0.23, 1.7]}}, "undoped_seebeck_coefficient_microvolt_per_K": {"900 K": -526}, "undoped_seebeck_coefficient_with_scattering_by_density_of_states_microvolt_per_K": {"900 K": -504}, "undoped_seebeck_coefficient_by_axis_microvolt_per_K": {"best conducting": {"900 K": -1056}, "second": {"900 K": 578}, "third": {"900 K": 526}}, "undoped_conductivity_over_relaxation_time_1e18_per_ohm_m_s": {"900 K": 0.00053}, "undoped_conductivity_over_relaxation_time_by_axis_1e18_per_ohm_m_s": {"best conducting": {"900 K": 0.0011}, "second": {"900 K": 0.00037}, "third": {"900 K": 0.00015}}, "undoped_carriers_of_each_sign_per_cm3": {"900 K": 1.4e+16}, "fermi_level_below_the_valence_band_top_eV": {"300 K": [-0.13, -0.07, 0.0, 0.1], "600 K": [-0.31, -0.19, -0.07, 0.08], "900 K": [-0.52, -0.34, -0.16, 0.05]}, "conductivity_mass_in_electron_masses": {"300 K": [1.9, 1.9, 1.9, 2.3], "600 K": [2.3, 2.3, 2.3, 2.6], "900 K": [2.8, 2.8, 2.8, 3.2]}, "seebeck_mass_in_electron_masses": {"300 K": [2.9, 2.9, 2.9, 3.0], "600 K": [2.7, 2.7, 2.7, 2.4], "900 K": [2.3, 2.3, 2.3, 1.9]}, "highest_power_factor_over_relaxation_time_1e10_W_per_m_K2_s": {"300 K": 10, "600 K": 19, "900 K": 20}, "doping_at_that_power_factor_per_cm3": {"300 K": 4e+20, "600 K": 5e+20, "900 K": 6e+20}, "seebeck_coefficient_at_that_power_factor_microvolt_per_K": {"300 K": 135, "600 K": 176, "900 K": 189}, "gap_of_these_bands_eV": 1.73}, "structure": {"cell": {"a": 6.666, "b": 11.697, "c": 7.106, "beta": 111.7}, "sites": [["Nb", "4g", 0, 0.1256, 0], ["Se", "4i", 0.1447, 0, 0.3309], ["Se", "4i", 0.3488, 0, 0.1341], ["Br", "8j", 0.2216, 0.2083, 0.7681]], "relaxed_in": "r²SCAN+rVV10", "starting_structure": "a measured one from the Crystallography Open Database"}, "ground_state": {"method": "r²SCAN+rVV10", "program": "dft", "energy_above_hull_meV_per_atom": 0, "magnetic_order": "none"}, "notes_on_the_results": {"notes": ["The bands are r²SCAN's, corrected by a fit to HSE06's own levels at 39 k-points. Near the edges the fit misses a point that is left out of it by about 2 meV, on average.", "The bands have a gap of 1.73 eV, against a gap of 1.07 eV in r²SCAN with spin–orbit coupling.", "Within 0.3 eV of their top, the valence bands have maxima at the zone-boundary point k = (0, 1, 0.5) (one valley). Here k is in the reciprocal axes of the conventional cell. Valleys with a barrier of under 15 meV between them count as one.", "The undoped values hang on the gap, and the coefficient above all on the assumption that electrons and holes have the same relaxation time. At 900 K they hold only for a perfect crystal, since a real one's defects can outnumber so few carriers. At 900 K the coefficient can be tens of μV/K off, since the sums count no state over 18 kT from the Fermi level. At 300 and 600 K the gap is too wide for the sums to give them.", "The remaining notes are on the crystal's structure and ground state.", "At its size, the gap in r²SCAN+rVV10 is typically 20 to 40% too narrow, by our tests, and can be under half the real one."]}, "run_times": {"this_property": ["r²SCAN single point, 2 runs (10 atoms): 6 s (36 k-points) and 20 s (180 k-points) on 4 vCPUs (AMD EPYC).", "r²SCAN single point with band energies (10 atoms, 36 k-points, bands at 99 k-points): 8 s on 16 vCPUs (AMD EPYC).", "r²SCAN single point with band energies, 2 runs (10 atoms, 36 k-points): 18 s (bands at 58 k-points) and 18 s (bands at 60 k-points) on 4 vCPUs (AMD EPYC).", "r²SCAN+SOC single point with band energies, 10 runs (10 atoms, 36 k-points): from 9 s (bands at 9 k-points) to 51 s (bands at 98 k-points) on 16 vCPUs (AMD EPYC), summing to 4.3 min.", "Gaussian-process model of a hybrid's correction to the bands, 3 runs: 2 s each on 4 vCPUs (AMD EPYC), summing to 6 s.", "HSE06+SOC single point with band energies, 2 runs (10 atoms, 20 k-points, light settings): 1.8 min (bands at 12 k-points) and 2.4 min (bands at 18 k-points) on 16 vCPUs (AMD EPYC).", "BoltzTraP2, band interpolation and Boltzmann transport (10 atoms, 7 bands, 579 irreducible k-points): 5 s on 4 vCPUs (AMD EPYC).", "BoltzTraP2, band interpolation and search for valleys (10 atoms, 7 bands, 579 irreducible k-points): 4 s on 4 vCPUs (AMD EPYC).", "Together these used 2.4 vCPU-hours."]}}